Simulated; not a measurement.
{"series": "on hydroxylated anatase TiO₂(001), with 4.7 terminal OH per nm²: TiL₄ binds at O–H and loses L as HL", "what_changes": "the ligand L", "about": "These values are gathered from the members' own records, and the series may have further members that aren't given here. A pair of members is compared in the methods that have both. The methods disagree on it if two put it in opposite orders, each by more than any stated margin, and it's otherwise too close to tell if one is within that margin. Signs are counted likewise. A percentage is null where the mean size is within the margin. Agreement between methods doesn't show that they're right.", "quantities": [{"quantity": "the barrier from the lowest earlier minimum on the surface to the saddle, in eV"}, {"quantity": "the largest rise on the whole way from the reactants to the products, any desorption included, in eV"}, {"quantity": "the saddle's energy from the gas, in eV"}, {"quantity": "the adsorption energy, in eV", "methods_and_checks": ["Plane-wave PAW DFT on slabs in the DFT code, with no zero-point terms. A learned potential proposed the structures, r²SCAN+rVV10 converged them, and any other method is a single point on those. This sort of step missed our check against measurements. Against 4 measured apparent activation energies, of silanes with silica's OH and of water with Al–CH₃, with zero-point terms added, r²SCAN+rVV10 was off by 0.27 eV on average (31% of their mean size), and too low in 2. On the same structures the error was 0.26 eV (30%) in HSE06-D3(BJ), 0.28 eV (33%) in rev-vdW-DF2, 0.48 eV (56%) in RPBE. Of 5 differences over 0.3 eV between those cases, r²SCAN+rVV10 had the right sign in 3, and was off by 0.45 eV (55%) on average. One reference was measured in supercritical CO₂, and one is our slope through two measured rates. No barrier of a metal precursor, or on a nitride, was checked. As a rough test of energies, one molecule's ligand exchanges in r²SCAN+rVV10 released this share of a whole cycle's measured heat, which includes the film's condensation: 72% for Al₂O₃. RPBE has no dispersion term, so can put a state that dispersion binds, as it does a large adsorbed molecule, far too high. The methods' agreement is therefore also counted without it."], "members": [{"member": "Br", "note": "Its own record lists a doubt. In its adsorbed state a bond of the surface's own has already changed.", "r²SCAN+rVV10": -0.95, "HSE06-D3(BJ)": -1.31, "rev-vdW-DF2": -0.65, "RPBE": 0.45, "ωB97M-V": -1.09}, {"member": "Cl", "note": "Its own record lists a doubt. ", "r²SCAN+rVV10": -0.83, "HSE06-D3(BJ)": -1.03, "rev-vdW-DF2": -0.64, "RPBE": 0.21, "ωB97M-V": -0.86}, {"member": "F", "note": "Its own record lists a doubt.", "r²SCAN+rVV10": -1.13, "HSE06-D3(BJ)": -1.05, "rev-vdW-DF2": -0.75, "RPBE": 0.13, "ωB97M-V": -1.07}, {"member": "I", "note": "Its own record lists a doubt. In its adsorbed state a bond of the surface's own has already changed. Its barrier is out of a deeper well, in which a ligand has passed to the surface.", "r²SCAN+rVV10": -1.03, "HSE06-D3(BJ)": -1.58, "rev-vdW-DF2": -0.73, "RPBE": 0.48}, {"member": "OEt (monomer)", "note": "Its own record lists a doubt. Its largest rise ends at a product far above its lowest.", "r²SCAN+rVV10": -2.27, "HSE06-D3(BJ)": -2.28, "rev-vdW-DF2": -1.66, "RPBE": 0.92, "ωB97M-V": -2.37}, {"member": "OMe (monomer)", "note": "Its own record lists a doubt.", "r²SCAN+rVV10": -2.34, "HSE06-D3(BJ)": -2.31, "rev-vdW-DF2": -1.76, "RPBE": 0.43, "ωB97M-V": -2.38}, {"member": "OiPr", "note": "Its own record lists a doubt. Its largest rise ends at a product far above its lowest.", "r²SCAN+rVV10": -1.58, "HSE06-D3(BJ)": -1.72, "rev-vdW-DF2": -1.41, "RPBE": 0.2, "ωB97M-V": -1.55}, {"member": "OtBu", "note": "Its own record lists a doubt.", "r²SCAN+rVV10": -1.33, "HSE06-D3(BJ)": -1.5, "rev-vdW-DF2": -1.17, "RPBE": 0.56, "ωB97M-V": -1.38}], "agreement": {"margin": 0.03, "all methods but RPBE": {"on_each_member's_sign": {"agree": 8, "disagree": 0}, "on_each_pair's_order": {"agree": 22, "disagree": 3, "too_close_to_tell": 3}}, "all methods": {"on_each_member's_sign": {"agree": 0, "disagree": 8}, "on_each_pair's_order": {"agree": 5, "disagree": 18, "too_close_to_tell": 5}}, "HSE06-D3(BJ) against r²SCAN+rVV10": {"on_each_member's_sign": {"agree": 8, "disagree": 0}, "on_each_pair's_order": {"agree": 23, "disagree": 3, "too_close_to_tell": 2}, "mean_difference": -0.165, "mean_absolute_difference_as_percent_of_the_mean_size": 13.4, "mean_absolute_difference_in_changes_between_members_as_percent_of_their_mean_size": 36.6}, "rev-vdW-DF2 against r²SCAN+rVV10": {"on_each_member's_sign": {"agree": 8, "disagree": 0}, "on_each_pair's_order": {"agree": 26, "disagree": 0, "too_close_to_tell": 2}, "mean_difference": 0.336, "mean_absolute_difference_as_percent_of_the_mean_size": 23.5, "mean_absolute_difference_in_changes_between_members_as_percent_of_their_mean_size": 30.3}, "ωB97M-V against r²SCAN+rVV10": {"on_each_member's_sign": {"agree": 7, "disagree": 0}, "on_each_pair's_order": {"agree": 19, "disagree": 0, "too_close_to_tell": 2}, "mean_difference": -0.0386, "mean_absolute_difference_as_percent_of_the_mean_size": 4.3, "mean_absolute_difference_in_changes_between_members_as_percent_of_their_mean_size": 11.5}, "RPBE against r²SCAN+rVV10": {"on_each_member's_sign": {"agree": 0, "disagree": 8}, "on_each_pair's_order": {"agree": 9, "disagree": 16, "too_close_to_tell": 3}, "mean_difference": 1.85, "mean_absolute_difference_as_percent_of_the_mean_size": 129.5, "mean_absolute_difference_in_changes_between_members_as_percent_of_their_mean_size": 128.0}}}, {"quantity": "the reaction energy, in eV", "methods_and_checks": ["Plane-wave PAW DFT on slabs in the DFT code, with no zero-point terms. A learned potential proposed the structures, r²SCAN+rVV10 converged them, and any other method is a single point on those. This sort of step missed our check against measurements. Against 4 measured apparent activation energies, of silanes with silica's OH and of water with Al–CH₃, with zero-point terms added, r²SCAN+rVV10 was off by 0.27 eV on average (31% of their mean size), and too low in 2. On the same structures the error was 0.26 eV (30%) in HSE06-D3(BJ), 0.28 eV (33%) in rev-vdW-DF2, 0.48 eV (56%) in RPBE. Of 5 differences over 0.3 eV between those cases, r²SCAN+rVV10 had the right sign in 3, and was off by 0.45 eV (55%) on average. One reference was measured in supercritical CO₂, and one is our slope through two measured rates. No barrier of a metal precursor, or on a nitride, was checked. As a rough test of energies, one molecule's ligand exchanges in r²SCAN+rVV10 released this share of a whole cycle's measured heat, which includes the film's condensation: 72% for Al₂O₃. RPBE has no dispersion term, so can put a state that dispersion binds, as it does a large adsorbed molecule, far too high. The methods' agreement is therefore also counted without it."], "members": [{"member": "Br", "note": "Its own record lists a doubt.", "r²SCAN+rVV10": -0.45, "HSE06-D3(BJ)": -0.73, "rev-vdW-DF2": -0.27, "RPBE": 0.42, "ωB97M-V": -0.61}, {"member": "Cl", "note": "Its own record lists a doubt. In RPBE another of its products lies lower. ", "r²SCAN+rVV10": -0.54, "HSE06-D3(BJ)": -0.73, "rev-vdW-DF2": -0.3, "RPBE": 0.65, "ωB97M-V": -0.65}, {"member": "F", "note": "Its own record lists a doubt.", "r²SCAN+rVV10": -0.34, "HSE06-D3(BJ)": -0.46, "rev-vdW-DF2": -0.15, "RPBE": 0.35, "ωB97M-V": -0.33}, {"member": "I", "note": "Its own record lists a doubt. Its barrier is out of a deeper well, in which a ligand has passed to the surface.", "r²SCAN+rVV10": -0.57, "HSE06-D3(BJ)": -0.9, "rev-vdW-DF2": -0.39, "RPBE": 0.41}, {"member": "NEtMe", "r²SCAN+rVV10": -1.79, "HSE06-D3(BJ)": -1.94, "rev-vdW-DF2": -1.62, "RPBE": -0.66}, {"member": "NEt₂", "note": "Its own record lists a doubt.", "r²SCAN+rVV10": -1.93, "HSE06-D3(BJ)": -2.11, "rev-vdW-DF2": -1.74, "RPBE": -0.68}, {"member": "NMe₂", "r²SCAN+rVV10": -1.63, "HSE06-D3(BJ)": -1.77, "rev-vdW-DF2": -1.48, "RPBE": -0.71}, {"member": "OEt (monomer)", "note": "Its own record lists a doubt. In RPBE another of its products lies lower. Its largest rise ends at a product far above its lowest.", "r²SCAN+rVV10": -1.65, "HSE06-D3(BJ)": -1.65, "rev-vdW-DF2": -1.26, "RPBE": 0.27, "ωB97M-V": -1.65}, {"member": "OMe (monomer)", "note": "Its own record lists a doubt.", "r²SCAN+rVV10": -1.49, "HSE06-D3(BJ)": -1.47, "rev-vdW-DF2": -1.15, "RPBE": 0.17, "ωB97M-V": -1.48}, {"member": "OiPr", "note": "Its own record lists a doubt. Its largest rise ends at a product far above its lowest.", "r²SCAN+rVV10": -1.26, "HSE06-D3(BJ)": -1.41, "rev-vdW-DF2": -1.05, "RPBE": 0.15, "ωB97M-V": -1.24}, {"member": "OtBu", "note": "Its own record lists a doubt.", "r²SCAN+rVV10": -1.21, "HSE06-D3(BJ)": -1.35, "rev-vdW-DF2": -0.97, "RPBE": 0.39, "ωB97M-V": -1.2}], "agreement": {"margin": 0.03, "all methods but RPBE": {"on_each_member's_sign": {"agree": 11, "disagree": 0}, "on_each_pair's_order": {"agree": 52, "disagree": 0, "too_close_to_tell": 3}}, "all methods": {"on_each_member's_sign": {"agree": 3, "disagree": 8}, "on_each_pair's_order": {"agree": 39, "disagree": 8, "too_close_to_tell": 8}}, "HSE06-D3(BJ) against r²SCAN+rVV10": {"on_each_member's_sign": {"agree": 11, "disagree": 0}, "on_each_pair's_order": {"agree": 52, "disagree": 0, "too_close_to_tell": 3}, "mean_difference": -0.151, "mean_absolute_difference_as_percent_of_the_mean_size": 13.2, "mean_absolute_difference_in_changes_between_members_as_percent_of_their_mean_size": 16.6}, "rev-vdW-DF2 against r²SCAN+rVV10": {"on_each_member's_sign": {"agree": 11, "disagree": 0}, "on_each_pair's_order": {"agree": 52, "disagree": 0, "too_close_to_tell": 3}, "mean_difference": 0.225, "mean_absolute_difference_as_percent_of_the_mean_size": 19.3, "mean_absolute_difference_in_changes_between_members_as_percent_of_their_mean_size": 11.6}, "ωB97M-V against r²SCAN+rVV10": {"on_each_member's_sign": {"agree": 7, "disagree": 0}, "on_each_pair's_order": {"agree": 21, "disagree": 0}, "mean_difference": -0.0314, "mean_absolute_difference_as_percent_of_the_mean_size": 4.6, "mean_absolute_difference_in_changes_between_members_as_percent_of_their_mean_size": 11.7}, "RPBE against r²SCAN+rVV10": {"on_each_member's_sign": {"agree": 3, "disagree": 8}, "on_each_pair's_order": {"agree": 39, "disagree": 8, "too_close_to_tell": 8}, "mean_difference": 1.24, "mean_absolute_difference_as_percent_of_the_mean_size": 105.9, "mean_absolute_difference_in_changes_between_members_as_percent_of_their_mean_size": 64.8}}}]}